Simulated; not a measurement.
{"formula": "HgCd7Te8", "space_group": "F-43m", "property": "point defect", "of": {"defect": "interstitial Te"}, "method": {"name": "r²SCAN+rVV10 supercell at one k-point, searched from several starting structures in PBEsol, corrected for its size, and set against HSE06's band edges, with the energies of the states that are stable or nearly so from a larger supercell of 128 atoms", "program": "VASP 6.6.1, with our DFT code for the band edges and the permittivity, and pydefect 0.10.1 for the correction", "known_error": "This sort of defect wasn't checked systematically, but donors' levels deeper than 0.1 eV were 0.4 eV from measured ones on average, and anion vacancies' 0.6 eV; formation energies were 0.5 eV off for Schottky and Frenkel pairs, nearly all in halides, and a like calculation of neutral oxygen vacancies was 0.8 eV off; those tests had no larger supercell."}, "notes": ["Charges from +2 to −2 were calculated, in a supercell of 64 atoms whose images lie 13.0 Å apart. There, at one mean-value k-point, away from Γ, VASP relaxed 41 defect structures with PBEsol, and then, with r²SCAN+rVV10, the best at each charge that the defect held. A relaxation stops, often at its first step in the second functional, once it is predicted to gain under 4 meV more in the first or 8 meV in the second, and that gain is counted. One that runs out of steps may have up to 50 meV left. The size correction (after Kumagai and Oba) uses a static permittivity of 11.7.", "The remaining notes are on the crystal's structure and ground state.", "Without spin–orbit coupling, a narrow gap in r²SCAN+rVV10 of a compound of Sb, Te, Hg or Tl can be too wide as well as too narrow.", "With spin–orbit coupling a gap in r²SCAN+rVV10 is usually too narrow, so it needn't be nearer the real one than the gap without."], "caution": "Some of these results are doubtful; see the notes after them.", "values": {"host_band_gap_eV": 1.28, "stable_charges": [2, 1, 0], "transition_levels": [{"charges": "+2/+1", "above_valence_band_eV": 0.19, "below_conduction_band_eV": 1.08}, {"charges": "+1/0", "above_valence_band_eV": 0.31, "below_conduction_band_eV": 0.97}], "formation_energy_with_fermi_level_at_valence_band_top_eV": {"+2": 1.23, "+1": 1.43, "0": 1.73}, "formation_energy_with_fermi_level_in_mid_gap_eV": 1.73, "growth_for_these_energies": {"favours_the_defect": "most", "chemical_potentials_from_elements_at_0_K_eV": {"Te": 0.0}, "in_equilibrium_with": ["elemental Te"]}, "opposite_growth": {"chemical_potentials_from_elements_at_0_K_eV": {"Te": -0.32}, "in_equilibrium_with": ["elemental Hg", "solid HgTe from the Materials Project"], "adds_to_formation_energy_eV": 0.32}, "unpaired_electrons": {"+2": 0, "+1": 1, "0": 0}, "capture_of_a_carrier": {"charge_before": 1, "captures": "electron", "zero_phonon_line_eV": 0.97, "relaxation_energy_eV": 0.15, "mean_phonon_energy_meV": 14, "huang_rhys_factor": 11.4, "classical_barrier_to_nonradiative_capture_eV": 1.08, "emission_peak_if_radiative_eV": 0.82, "emission_width_at_300_K_eV": 0.21}}, "structure": {"cell": {"a": 13.037}, "sites": [["Hg", "4a", 0, 0, 0], ["Cd", "4b", 0.5, 0.5, 0.5], ["Cd", "24g", 0.0003, 0.25, 0.25], ["Te", "16e", 0.375, 0.375, 0.375], ["Te", "16e", 0.8747, 0.8747, 0.8747]], "relaxed_in": "r²SCAN+rVV10", "starting_structure": "an ordered model of a disordered alloy, made by putting other elements into a structure from the Materials Project or the Crystallography Open Database and relaxing it with the learned potential PET-OMat"}, "ground_state": {"method": "r²SCAN+rVV10", "program": "our DFT code", "energy_above_hull_meV_per_atom": 2, "magnetic_order": "none"}, "notes_on_the_results": {"notes": ["Aligned by the mean electrostatic potential, HSE06's valence-band top lies 0.22 eV below r²SCAN+rVV10's, and its conduction-band bottom 0.21 eV above r²SCAN+rVV10's, whose gap is 0.85 eV with the supercell's settings. These values leave out spin–orbit coupling, which narrows the ground state's gap by 0.25 eV. Unless it is said below, a deep level stays put while those edges move, so its depth changes by that edge's shift.", "With r²SCAN+rVV10, VASP also relaxed the states that are stable or nearly so in a larger supercell, of 128 atoms whose images lie 18.4 Å apart, and corrected them likewise. That changed their energies by +0.18 eV at +2, +0.12 eV at +1 and +0.11 eV at 0. The results include those changes, while the structures, the relaxation that follows a capture and any other state's energy are the first cell's. Counting from the valence-band top, the first cell alone gave (+2/+1) at 0.25 eV; (+1/0) at 0.32 eV. A still larger cell might move the formation energy by up to as much again, either way.", "At a charge of 0, it has 3 Cd at 2.76 to 3.00 Å and 1 Te at 2.87 Å, and one Te atom has moved 1.6 Å away from it. At a charge of +1, with one unpaired electron and 61% of the atoms' spin on two Te, it has 1 Te at 2.78 Å and 3 Cd at 2.82 to 3.05 Å, and one Te atom has moved 1.6 Å away from it. At a charge of +2, it has 3 Te at 2.92 Å and 3 Cd at 3.07 Å.", "These energies put the crystal 2 meV per atom above its competing phases of other formulas, which is within the functional's error, so it is taken as level with them, which narrows the chemical potentials' range or fixes them.", "At a charge of +1 the defect can capture an electron from the conduction-band bottom, which frees 0.97 eV. The atoms then move, by 4.5 amu^½ Å in mass-weighted distance, and give 0.15 eV to phonons, so the emission peaks at 0.82 eV. Of that relaxation, 0.05 eV is the correction for the cell's size, mostly for the ions' polarisation beyond it. The motion and its forces are only those within the cell. By the forces that set off that motion, the phonons' mean energy is 14 meV, and so the Huang–Rhys factor is 11. That makes the band 0.11 eV wide at half its height in the cold, and 0.21 eV at 300 K. The two states' parabolas cross 1.1 eV up, which is the classical barrier to capture without light. Any error in HSE06's gap passes into these energies. Stiff modes rule the phonons' mean energy, so the Huang–Rhys factor is a lower bound. In our tests in GaN, this method's emission peaks were 0.15 to 0.9 eV too low.", "That near the valence-band top, and at so high a charge, (+2/+1) may not lie in the gap at all, given the error of the correction for the cell's size.", "These numbers aren't settled, and are only for information. With the Fermi level at the valence-band top, the formation energy came out at 6.15 eV at a charge of −2.", "The level (+2/+1) lies inside r²SCAN's own valence band, and would leave the gap if it moved with that edge to HSE06's. The charge +1 is stable by only 0.06 eV, which is within this method's error, so it may not be stable at all. Each charge's spin was chosen at a k-point that splits degenerate levels, and in PBEsol unless another came close there, so a higher one may be the true one. Only its likeliest places were calculated, so a lower one may have been missed. Only the nearest neighbours are listed, so longer bonds may be left out.", "The remaining notes are on the crystal's structure and ground state.", "The ground state's band edges weren't searched for again with spin–orbit coupling, so its gap with that may be too wide."]}, "run_times": {"this_property": ["Our DFT code, r²SCAN single point, 2 runs (16 atoms): 5 s (16 k-points) and 16 s (4×4×4 k-mesh) on 4 vCPUs (AMD EPYC).", "Our DFT code, r²SCAN single point with band energies (16 atoms, 4×4×4 k-mesh, bands at 20 k-points): 15 s on 16 vCPUs (AMD EPYC).", "Our DFT code, r²SCAN single point with band energies, 2 runs (16 atoms, 4×4×4 k-mesh): 23 s (bands at 2 k-points) and 26 s (bands at 4 k-points) on 4 vCPUs (AMD EPYC).", "Our DFT code, HSE06 single point with band energies (16 atoms, 3×3×3 k-mesh, bands at 1 k-point): 93 s on 16 vCPUs (AMD EPYC).", "Our DFT code, r²SCAN DFPT Γ-point phonons, permittivity and Born charges with their ground state (16 atoms, 4×4×4 k-mesh, further k-points of its own for the field's response): 3.0 min on 16 vCPUs (AMD EPYC).", "pydefect, finite-size charge corrections, 34 runs: 2 to 3 s each on 4 vCPUs, summing to 72 s.", "Its runs, timed or not, include those on the perfect crystal, and any on an element, but not those behind its hull of competing phases."]}}